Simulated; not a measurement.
{"guest": "H", "face": "IrAl(110)", "about": "H in place of Ir, from the face inwards. That bears on whether it gathers at the face of a growing film of IrAl, or is buried in it. The face was cut from the crystal with a = 3.01 Å, with Al and Ir outermost.", "method": "Plane-wave PAW DFT in VASP 6.6.1, with its usual datasets at 450 eV. rev-vdW-DF2 made the structures, from the proposals of the learned potential PET-MAD. RPBE, BEEF-vdW and r²SCAN+rVV10 are single points on those, with all lengths scaled to each one's own lattice. The face is an ideal one, in a small cell with no other defect, and energies are electronic unless they say otherwise. The slab is Al24Ir24, 10.8 Å thick with its lowest 16 atoms held, in a cell of 0.51 nm² by 24.1 Å. Its k-mesh is 3×3 for structures and 5×5 for energies, which are extrapolated from a Gaussian smearing of 0.2 eV, and have a dipole correction. The slab's runs have no spin, and each state was tested for a magnet from one start in rev-vdW-DF2. Against rev-vdW-DF2's, lengths are +0.8% in RPBE, +0.5% in BEEF-vdW, -0.5% in r²SCAN+rVV10. The guest is counted from ½ H2, in the gas, and the atom that it replaces from solid Ir, which needn't be in equilibrium with this compound.", "search": "One Ir atom was replaced in each of 3 of its planes. At each site, PET-MAD relaxed 32 starts up to 1.5 Å off the site, and DFT the lowest one or two that stayed within 2.4 Å of it and left the other atoms on theirs. Any structure in which whole planes of the film had slid was set aside, even if lower, since these values are for the unfaulted film. The guest may be lower between the atoms, on top of the face, or where a neighbour has filled the site, none of which is sought here, and nor is any barrier.", "known_errors": ["Our check against measurements, mostly quoted ones, had only lone atoms in pure metals, with no halogen and only two on a lattice site. It added the interstitials' zero-point energies. For the deepest H's energy against the enthalpy of solution in the bulk, in 14 cases (H), rev-vdW-DF2 was off by a mean 0.11 eV (24% of their mean size), and by 21% in the changes between them, which met our mark. The first figure is 42% in RPBE, 52% in BEEF-vdW and 23% in r²SCAN+rVV10. For the face's state against the deepest, beside the enthalpy of segregation, in 15 cases (C, S, Si and H), rev-vdW-DF2 was off by a mean 0.29 eV (23% of their mean size), and by 56% in the changes between them, which missed our mark. The first figure is 25% in RPBE, 25% in BEEF-vdW and 30% in r²SCAN+rVV10. Those on a lattice site were off by 0.70 eV (50%) and 0.75 eV (79%), against measurements that we had marked beforehand as weak.", "In random samples, the differences between a case's states and tops moved by a mean 0.01 eV (1% of their mean size) and at most 0.10 eV, in 174 cases, with two more k-points each way in rev-vdW-DF2. Lone atoms' formation energies then moved by a mean 0.01 eV (1% of their mean size) and at most 0.14 eV, in 171 cases. The Bader charges' grid wasn't tested.", "Our DFT code, a second code with its own datasets, differed on the energies between states and tops by a mean 0.02 eV (1% of their mean size) and at most 0.14 eV, in 122 cases, and in r²SCAN+rVV10 by a mean 0.02 eV (1% of their mean size) and at most 0.15 eV, in 122 cases. It didn't repeat the formation energies.", "On lattice sites, a larger slab moved those differences in rev-vdW-DF2 by a mean 0.11 eV (13% of their mean size) and at most 0.53 eV, in 18 cases, and the formation energies by a mean 0.09 eV (5% of their mean size) and at most 0.59 eV, in 20 cases.", "Between the atoms, a larger slab moved those differences in rev-vdW-DF2 by a mean 0.08 eV (4% of their mean size) and at most 0.37 eV, in 9 cases, and the formation energies by a mean 0.05 eV (4% of their mean size) and at most 0.20 eV, in 9 cases.", "With three times the starts, on the same potential, 1 of 119 states and 1 of 15 tops were new or over 0.05 eV lower."], "sites": [{"site_under_the_outermost_atoms_Å": 0.3, "the_guest_lies": "at the side of the vacancy, whose own cost these energies include", "formation_energy_eV": {"rev-vdW-DF2": 0.79, "RPBE": 0.96, "BEEF-vdW": 1.1, "r²SCAN+rVV10": 0.88, "range": "0.31 eV, 33% of their mean size", "signs": "agree"}, "energy_over_that_at_4.4_Å_eV": {"rev-vdW-DF2": -1.1, "RPBE": -0.98, "BEEF-vdW": -1.11, "r²SCAN+rVV10": -1.17, "range": "0.19 eV, 17% of their mean size", "signs": "agree"}, "in_rev-vdW-DF2": {"move_off_the_site_Å": 2.36, "height_over_the_clean_face's_outermost_atoms_Å": 1.03, "nearest_neighbours_Å": {"Ir": [1.69], "Al": [2.02]}, "bader_charge_e": -0.31, "largest_move_of_a_film_atom_Å": 0.15, "it_and_its_neighbours_Å": "H 0.00 0.00 1.03; Ir -0.48 1.05 -0.20; Al -0.62 -1.54 -0.11"}}, {"site_under_the_outermost_atoms_Å": 2.3, "the_guest_lies": "at the side of the vacancy, whose own cost these energies include", "formation_energy_eV": {"rev-vdW-DF2": 1.58, "RPBE": 1.63, "BEEF-vdW": 1.89, "r²SCAN+rVV10": 1.71, "range": "0.31 eV, 18% of their mean size", "signs": "agree"}, "energy_over_that_at_4.4_Å_eV": {"rev-vdW-DF2": -0.3, "RPBE": -0.31, "BEEF-vdW": -0.32, "r²SCAN+rVV10": -0.35, "range": "0.05 eV, 16% of their mean size", "signs": "agree"}, "in_rev-vdW-DF2": {"move_off_the_site_Å": 1.38, "height_over_the_clean_face's_outermost_atoms_Å": -2.17, "nearest_neighbours_Å": {"Ir": [1.66]}, "bader_charge_e": -0.37, "largest_move_of_a_film_atom_Å": 0.13, "it_and_its_neighbours_Å": "H 0.00 0.00 -2.17; Ir -1.35 0.95 -2.36"}}, {"site_under_the_outermost_atoms_Å": 4.4, "the_guest_lies": "at the side of the vacancy, whose own cost these energies include", "formation_energy_eV": {"rev-vdW-DF2": 1.89, "RPBE": 1.93, "BEEF-vdW": 2.2, "r²SCAN+rVV10": 2.06, "range": "0.31 eV, 15% of their mean size", "signs": "agree"}, "in_rev-vdW-DF2": {"move_off_the_site_Å": 1.29, "height_over_the_clean_face's_outermost_atoms_Å": -3.48, "nearest_neighbours_Å": {"Ir": [1.65]}, "bader_charge_e": -0.34, "largest_move_of_a_film_atom_Å": 0.13, "it_and_its_neighbours_Å": "H 0.00 0.00 -3.48; Ir 0.70 0.99 -2.36"}}], "run_times": ["rev-vdW-DF2 single points on a crystal at several volumes in VASP, 2 runs (1 to 2 atoms): 359 to 395 s each on 16 vCPUs (AMD EPYC).", "RPBE single points on a crystal at several volumes in VASP, 2 runs (1 to 2 atoms): 24 to 35 s each on 16 vCPUs (AMD EPYC).", "BEEF-vdW single points on a crystal at several volumes in VASP, 2 runs (1 to 2 atoms): 226 to 438 s each on 16 vCPUs (AMD EPYC, Intel Xeon).", "r²SCAN+rVV10 single points on a crystal at several volumes in VASP, 2 runs (1 to 2 atoms): 80 to 107 s each on 16 vCPUs (AMD EPYC).", "a search with the learned potential PET-MAD, 4 runs (48 atoms): 35 to 48 s each on 16 vCPUs (AMD EPYC).", "rev-vdW-DF2 relaxation of a slab in VASP, with the learned potential PET-MAD choosing the steps, 9 runs (48 atoms): 186 to 588 s each on 16 vCPUs (AMD EPYC, Intel Xeon).", "rev-vdW-DF2 single point on a slab in VASP, with Bader's charges by critic2, 6 runs (48 atoms): 257 to 341 s each on 16 vCPUs (AMD EPYC, Intel Xeon).", "RPBE, BEEF-vdW and r²SCAN+rVV10 single points on a slab in VASP, 4 runs (48 atoms): 865 to 1,737 s each on 16 vCPUs (AMD EPYC, Intel Xeon).", "rev-vdW-DF2 test for spin in VASP, 4 runs (48 atoms): 577 to 1,013 s each on 16 vCPUs (AMD EPYC).", "rev-vdW-DF2 relaxation of a molecule, and its single points in four functionals, in VASP (2 atoms): 132 s on 16 vCPUs (AMD EPYC)."]}